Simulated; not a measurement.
{"formula": "TiCoZn", "space_group": "Cmcm", "property": "electric field gradients and quadrupole couplings", "method": {"name": "r²SCAN", "program": "dft", "known_error": "In our tests on 74 crystals, none a known magnet or with a U, 83 quadrupole couplings lay typically 10% from the measured ones, but small ones can be far off, and in four salts with nearly degenerate d orbitals Fe's Mössbauer splittings were mostly 1.6 to 3 times too large."}, "notes": ["The gradients are for atoms at rest. Vzz is the tensor's principal value of largest size. A coupling is the size of eQVzz/h, for the isotope's tabulated quadrupole moment Q (Stone, IAEA, INDC(NDS)-0833, 2021).", "The gradients are those of the magnetic state, whose order, uneven filling of the orbitals or slight distortion can give a site a gradient or an asymmetry that the structure's symmetry forbids. Where it makes a site's atoms differ, the largest is given. An NQR line leaves out the hyperfine field of that order, which would split it.", "The remaining notes are on the crystal's structure and ground state.", "r²SCAN puts the magnetic metals Cr, Fe and Co too low in energy beside many of their compounds, so one that has been made can seem unstable, most of all where that element is among its competing phases."], "caution": "Some of these results are doubtful; see the notes after them.", "values": {"sites": {"Ti": {"Vzz_1e21_V_per_m2": 2.49, "asymmetry": 0.37, "isotope": "49Ti", "quadrupole_coupling_size_MHz": 14.9, "highest_NQR_line_MHz": 3.14}, "Co": {"Vzz_1e21_V_per_m2": -0.63, "asymmetry": 0.05, "Vzz_axis": "along a", "isotope": "59Co", "quadrupole_coupling_size_MHz": 6.42, "highest_NQR_line_MHz": 1.38}, "Zn": {"Vzz_1e21_V_per_m2": 7.59, "asymmetry": 0.31, "isotope": "67Zn", "quadrupole_coupling_size_MHz": 22.4, "highest_NQR_line_MHz": 6.59}}}, "structure": {"cell": {"a": 3.975, "b": 8.181, "c": 4.91}, "sites": [["Ti", "4c", 0, 0.2954, 0.25], ["Co", "4c", 0, 0.6063, 0.25], ["Zn", "4a", 0, 0, 0]], "relaxed_in": "r²SCAN", "starting_structure": "a calculated one from the Alexandria database"}, "ground_state": {"method": "r²SCAN", "program": "dft", "energy_above_hull_meV_per_atom": 78, "magnetic_order": "antiferromagnetic", "kind_of_order_is_decided_in_this_method": false}, "notes_on_the_results": {"notes": ["By Löwdin's projections, Co's d orbitals hold 8.01 electrons, and dxy + dx²−y² − (dxz + dyz)/2 − dz² is +0.02, with z along the axis of Vzz. These counts move charge from anions to cations, so they compare only between sites with like neighbours, and to about 0.03 electron. A positive imbalance makes Vzz more positive, but uneven p orbitals, which aren't counted, often outweigh it.", "At Ti and Zn, a coarser mesh of k-points may change the gradient by up to a quarter, or by 0.04 × 10²¹ V/m² where it is small.", "The remaining notes are on the crystal's structure and ground state.", "The magnetic order is undecided, since the lowest states are too close to rank with confidence. DFT often gives a metal weak moments that the real one lacks, so this one's may not be real."]}, "run_times": {"this_property": ["r²SCAN single point with electric field gradients, 2 runs (12 atoms, spin-polarised): 42 s (560 k-points) and 96 s (1,188 k-points) on 16 vCPUs (AMD EPYC).", "r²SCAN single point, 2 runs (12 atoms, 540 k-points, spin-polarised): 30 to 59 s each on 16 vCPUs (AMD EPYC).", "Together these used 61 vCPU-minutes."]}}